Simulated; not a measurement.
{"formula": "CoGe", "space_group": "Pnma", "property": "band gap and magnetic moments under pressure", "method": {"name": "r²SCAN, from cells of slightly less and more volume with the shape and atoms relaxed, at 0 K", "program": "dft", "known_error": "In our tests of r²SCAN on nine mostly stiff crystals without moments, the gap's dE/d ln V was on average 1.0 eV from the measured one and its dE/dP 7 meV per GPa, though a soft crystal's error per GPa can be many times that, and those tests say nothing of a magnet's slopes."}, "notes": ["The remaining notes are on the crystal's structure and ground state.", "r²SCAN can choose the wrong magnetic order, or give one to a crystal that really has none."], "caution": "The crystal's structure or ground state is in some doubt; see the notes after the results.", "structure": {"cell": {"a": 5.471, "b": 3.121, "c": 6.116}, "sites": [["Co", "4c", 0.0026, 0.25, 0.1984], ["Ge", "4c", 0.1947, 0.25, 0.5659]], "relaxed_in": "r²SCAN", "starting_structure": "a calculated one from the Alexandria database"}, "values": {"gap_slope_with_pressure_meV_per_GPa": -11.6, "gap_slope_with_log_volume_eV": 1.69, "least_direct_gap_slope_with_log_volume_eV": 1.68, "log_moment_slope_with_log_volume": 2.33, "hydrostatic_bulk_modulus_GPa": 146}, "ground_state": {"method": "r²SCAN", "program": "dft", "energy_above_hull_meV_per_atom": 0, "band_gap_eV": 0.17, "magnetic_order": "antiferromagnetic"}, "notes_on_the_results": {"notes": ["With 1% less and more volume (steps of 0.01 in ln V), and the shape and atoms relaxed, in the same magnetic order, the pressure changes by +1.50 and −1.43 GPa, which is a bulk modulus of 146 GPa. Each 1% of volume changes a by 0.22%, b by 0.49% and c by 0.29%.", "The r²SCAN gap changes by −17 meV when squeezed and by +17 meV when stretched, so dE/d ln V is 1.69 eV and dE/dP is −11.6 meV per GPa.", "The least direct gap changes by −17 meV when squeezed and by +17 meV when stretched, so its dE/d ln V is 1.68 eV and its dE/dP is −11.4 meV per GPa.", "The integral of the spin density's size, which is 0.59 μB per atom, changes by −2.32% when squeezed and by +2.34% when stretched, so d ln m/d ln V is 2.33.", "The remaining notes are on the crystal's structure and ground state.", "Calculated moments can open a gap as narrow as this crystal's in one that is really a metal, as r²SCAN's do in TaSe₂, though a real gap may also be wider."]}, "run_times": {"this_property": ["r²SCAN relaxation in a fixed cell, 6 runs (8 atoms, 360 k-points, spin-polarised): from 14 s (1 step) to 32 s (4 steps) on 16 vCPUs (AMD EPYC), summing to 2.2 min.", "r²SCAN single point with band energies, 3 runs (8 atoms, 360 k-points, bands at 208 k-points, spin-polarised): 19 to 23 s each on 16 vCPUs (AMD EPYC), summing to 64 s.", "Together these used 52 vCPU-minutes."]}}